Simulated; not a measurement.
{"formula": "Ba5Re3O15Br", "space_group": "P6_3cm", "property": "elastic stiffness", "method": {"name": "r²SCAN, from the stresses under strains of about 1% with the atoms relaxed, at 0 K", "program": "dft", "known_error": "In our tests of r²SCAN on semiconductors and insulators without moments, the bulk modulus was typically 6% from the measured one (167 crystals), and the shear modulus 4%, mostly too high (57)."}, "notes": ["The constants are the independent ones, in Voigt's notation, with x along a and y in the plane of a and b.", "The first three moduli are a polycrystal's, as Hill's means of Reuss's and Voigt's bounds, and they give the sound speeds and the Debye temperature. The hydrostatic bulk modulus is a single crystal's, in the limit of zero pressure. The minimum conductivity is Cahill's estimate of what vibrations alone would carry in the same solid fully disordered, at high temperature, and isn't the crystal's.", "An elastically stable crystal can still have unstable vibrations.", "The values leave out spin–orbit coupling.", "The remaining notes are on the crystal's structure and ground state.", "The gap in r²SCAN is typically 20 to 30% too narrow, by our tests."], "structure": {"cell": {"a": 11.018, "c": 7.823}, "sites": [["Ba", "4b", "1/3", "2/3", 0], ["Ba", "6c", 0.2672, 0, 0.2403], ["Re", "6c", 0.3923, 0, 0.7947], ["O", "6c", 0.2994, 0, 0.6154], ["O", "12d", 0.1301, 0.5523, 0.2558], ["O", "12d", 0.1311, 0.3903, 0.9348], ["Br", "2a", 0, 0, 0.472]], "relaxed_in": "r²SCAN", "starting_structure": "a measured one from the Crystallography Open Database"}, "values": {"bulk_modulus_GPa": 58.4, "shear_modulus_GPa": 24.7, "young_modulus_GPa": 65.0, "poisson_ratio": 0.31, "elastically_stable": true, "elastic_constants_GPa": {"C11": 94.1, "C12": 40.4, "C13": 41.7, "C33": 89.5, "C44": 22.9}, "density_g_per_cm3": 6.32, "hydrostatic_bulk_modulus_GPa": 58.4, "bulk_modulus_bounds_GPa": [58.4, 58.4], "shear_modulus_bounds_GPa": [24.7, 24.8], "universal_anisotropy_index": 0.02, "bulk_over_shear_modulus": 2.36, "young_moduli_along_x_y_z_GPa": [68.8, 68.8, 63.6], "linear_compressibilities_along_x_y_z_per_TPa": [5.58, 5.58, 5.97], "longitudinal_sound_speed_km_per_s": 3.8, "transverse_sound_speed_km_per_s": 1.98, "mean_sound_speed_km_per_s": 2.21, "debye_temperature_K": 256, "minimum_lattice_thermal_conductivity_W_per_m_K": 0.65}, "ground_state": {"method": "r²SCAN", "program": "dft", "energy_above_hull_meV_per_atom": 0, "magnetic_order": "none"}, "run_times": {"this_property": ["r²SCAN relaxation in a fixed cell for the elastic constants, 5 runs (48 atoms, 36 k-points): from 40 s (3 steps) to 3.5 min (6 steps) on 16 vCPUs, summing to 7.0 min."]}}